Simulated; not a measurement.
{"formula": "InPu2F8", "space_group": "Cm", "property": "orbital make-up of the electronic states", "method": {"name": "r²SCAN+U (U = 1 eV on Pu), with Löwdin's projections of the states", "program": "dft", "known_error": "We haven't tested it with a U on an f shell, and without a U another choice of orbitals often changes a share by 10 to 60% of itself, and typically moves a centre by 0.1 eV, or by 0.3 for an early metal's d and 0.7 for a metal's p."}, "notes": ["The DFT code projects the states on free atoms' orbitals, made orthogonal by Löwdin's method, and our own script averages over energy, so counts and shares are approximate.", "A shell's centre is the mean energy of the middle 80% of its filled states, over all its element's atoms, and its marks are the means around their 10% and 90% points. Its count includes its share of the bonds, so a formally empty shell has one too.", "What a shell has below the lowest energy that is counted, as in the 2s bands of N, O and F, is left out, so its count can be short.", "Energies are from the Fermi level, and states are counted down to −12 eV, or −17 for In 5s. A shell may have gaps between its marks, so its centre is a mean and needn't be a level. Weight in a distant band can pull a mark far out, and the centre too.", "The U lowers the filled states of the shell that it acts on and raises the empty ones, so these figures depend on its size.", "In reality the 5f states of Pu are much changed by spin–orbit coupling and by correlation, which are left out, so their figures are only a rough guide.", "Densities of states are of both spins, and are converged to about 5%, except beside narrow peaks and in dips. Those at the Fermi level are averaged over about 0.1 eV, so beside a steep edge they take in its tail.", "The rest of the states lies in shells that aren't named, such as most elements' outer s, or in no orbital, as between the atoms. Most metals' empty p shells aren't projected on, so their neighbours' counts and shares take in part of that weight.", "The d shell of Pu is wide enough to take in part of the neighbours' states, so its weight in the filled states and at the Fermi level can be too high.", "These states are calculated without spin–orbit coupling, which would split In 5p.", "The remaining notes are on the crystal's structure and ground state.", "r²SCAN+U can choose the wrong magnetic order, or give one to a crystal that really has none."], "caution": "The crystal's structure or ground state is in some doubt; see the notes after the results.", "structure": {"cell": {"a": 7.145, "b": 11.061, "c": 4.44, "beta": 98.67}, "sites": [["In", "2a", 0, 0, 0], ["Pu", "4b", 0.0122, 0.3246, 0.4373], ["F", "2a", 0.403, 0, 0.1877], ["F", "2a", 0.6151, 0, 0.7027], ["F", "4b", 0.0105, 0.2667, 0.9406], ["F", "4b", 0.2012, 0.1512, 0.5076], ["F", "4b", 0.3196, 0.3536, 0.3557]], "relaxed_in": "r²SCAN+U (U = 1 eV on Pu)", "starting_structure": "a calculated one from the Alexandria database"}, "values": {"filled_shells": {"In 5s": {"electrons_per_atom": 1.8, "centre_eV": -1.8, "lower_mark_eV": -5.9, "upper_mark_eV": -1.2}, "In 5p": {"electrons_per_atom": 0.4, "centre_eV": -5.41, "lower_mark_eV": -6.6, "upper_mark_eV": -2.8}, "Pu 6d": {"electrons_per_atom": 1.0, "centre_eV": -6.14, "lower_mark_eV": -6.7, "upper_mark_eV": -4.7}, "Pu 5f": {"electrons_per_atom": 4.8, "centre_eV": -2.25, "lower_mark_eV": -4.9, "upper_mark_eV": -0.8}, "F 2p": {"electrons_per_atom": 5.5, "centre_eV": -5.22, "lower_mark_eV": -6.5, "upper_mark_eV": -4.3}}, "states_at_the_fermi_level_per_eV_per_atom": 0.77, "mean_states_per_eV_per_atom_in_ranges_from_the_fermi_level": {"−1.5 to 0 eV": 0.17, "−0.3 to 0 eV": 0.3, "0 to 0.3 eV": 0.31, "0 to 1.5 eV": 0.3}, "shares_at_the_fermi_level_percent": {"Pu 5f": 93, "F 2p": 5, "the rest": 1}, "states_at_the_fermi_level_per_eV_per_atom_of_its_element": {"In 5s": 0.012, "In 5p": 0.005, "Pu 6d": 0.019, "Pu 5f": 3.93, "F 2p": 0.049}}, "ground_state": {"method": "r²SCAN+U", "program": "dft", "energy_above_hull_meV_per_atom": 131, "magnetic_order": "ferromagnetic", "kind_of_order_is_decided_in_this_method": false}, "notes_on_the_results": {"notes": ["Within 1.5 eV of the Fermi level the density of states, per eV and atom and averaged over about 0.1 eV, is highest (0.89) at +1.10 eV. It stays above half of that from +0.78 to +1.23 eV. Unaveraged, it is under 0.002, as in a gap or a very light band, from about −0.97 to −0.12 eV.", "The remaining notes are on the crystal's structure and ground state.", "The ground state's moments on plutonium are the spins alone, without the orbital moments that spin–orbit coupling brings. The real moments on plutonium, and their order, may be quite different, or they may vanish.", "The magnetic order is undecided, since the lowest states are too close to rank with confidence.", "The electrons with a U may settle in several states, and this is the lowest that a search found in this cell.", "The ground state's Fermi level lies less than 0.1 eV above a gap of about 0.9 eV, with 1 electron between them for every 11 atoms, and less than 0.1 eV below a gap of about 0.7 eV, with 1 hole between them for every 11 atoms.", "The crystal comes out as a metal with its U, which suits insulators: a U favours moments, and an order of charges or orbitals that would open a gap can be missed."]}, "run_times": {"this_property": ["r²SCAN+U single point with density of states (11 atoms, 288 k-points, 1,815-point k-mesh for the density of states, spin-polarised): 4.7 min on 16 vCPUs (Intel Xeon)."]}}